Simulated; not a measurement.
{"formula": "Fe5Sn", "space_group": "Cmmm", "property": "orbital make-up of the electronic states", "method": {"name": "r²SCAN, with Löwdin's projections of the states", "program": "our DFT code", "known_error": "In our tests on 61 crystals, our DFT code and VASP agreed within 0.05 eV on a centre and 1 point on a share nine times in ten, but another choice of orbitals often changes a share by 10 to 60% of itself, and typically moves a centre by 0.1 eV, or by 0.3 for an early metal's d and 0.7 for a metal's p."}, "notes": ["Our DFT code projects the states on free atoms' orbitals, made orthogonal by Löwdin's method, and our own script averages over energy, so counts and shares are approximate.", "A shell's centre is the mean energy of the middle 80% of its filled states, over all its element's atoms, and its marks are the means around their 10% and 90% points. Its count includes its share of the bonds, so a formally empty shell has one too.", "Energies are from the Fermi level, and states are counted down to −12 eV, or −17 for Sn 5s and Sn 5p. A shell may have gaps between its marks, so its centre is a mean and needn't be a level. Weight in a distant band can pull a mark far out, and the centre too.", "Densities of states are of both spins, and are converged to about 5%, except beside narrow peaks and in dips. Those at the Fermi level are averaged over about 0.1 eV, so beside a steep edge they take in its tail.", "The rest of the states lies in shells that aren't named, such as most elements' outer s, or in no orbital, as between the atoms. Most metals' empty p shells aren't projected on, so their neighbours' counts and shares take in part of that weight.", "These states are calculated without spin–orbit coupling, which would split Sn 5p.", "The remaining notes are on the crystal's structure and ground state.", "r²SCAN puts the magnetic metals Cr, Fe and Co too low in energy beside many of their compounds, so one that has been made can seem unstable, most of all where that element is among its competing phases. r²SCAN puts grey tin, the reference for Sn, about 0.1 eV per atom too far below white tin, the metal (against the real difference in Mehl et al., arXiv:2010.07168). So a metal's formation energy can be about 0.1 eV too high for each Sn atom, as our fit to measured intermetallics also finds, with a wide scatter. That changes its energy above the hull only where elemental Sn is a competing phase.", "r²SCAN can give a metal moments that are too large, or that the real one lacks, and can choose the wrong order."], "structure": {"cell": {"a": 4.204, "b": 8.873, "c": 4.238}, "sites": [["Fe", "2a", 0, 0, 0], ["Fe", "4i", 0, 0.3229, 0], ["Fe", "4j", 0, 0.1778, 0.5], ["Sn", "2c", 0.5, 0, 0.5]], "relaxed_in": "r²SCAN", "starting_structure": "a calculated one from the Alexandria database"}, "values": {"filled_shells": {"Fe 3d": {"electrons_per_atom": 6.8, "centre_eV": -2.55, "lower_mark_eV": -4.5, "upper_mark_eV": -0.9}, "Sn 5s": {"electrons_per_atom": 1.4, "centre_eV": -8.86, "lower_mark_eV": -10.4, "upper_mark_eV": -3.7}, "Sn 5p": {"electrons_per_atom": 3.4, "centre_eV": -4.27, "lower_mark_eV": -6.5, "upper_mark_eV": -1.3}}, "states_at_the_fermi_level_per_eV_per_atom": 0.68, "mean_states_per_eV_per_atom_in_ranges_from_the_fermi_level": {"−1.5 to 0 eV": 0.99, "−0.3 to 0 eV": 0.68, "0 to 0.3 eV": 0.51, "0 to 1.5 eV": 0.56}, "shares_at_the_fermi_level_percent": {"Fe 3d": 83, "Sn 5p": 6, "Sn 5s": 1, "the rest": 10}, "states_at_the_fermi_level_per_eV_per_atom_of_its_element": {"Fe 3d": 0.67, "Sn 5s": 0.043, "Sn 5p": 0.25}}, "ground_state": {"method": "r²SCAN", "program": "our DFT code", "energy_above_hull_meV_per_atom": 54, "magnetic_order": "ferromagnetic"}, "notes_on_the_results": {"notes": ["Within 1.5 eV of the Fermi level the density of states, per eV and atom and averaged over about 0.1 eV, is highest (1.82) at the lower end of that range. Within 1.5 eV of the Fermi level it is lowest (0.41) at +0.25 eV."]}, "run_times": {"this_property": ["Our DFT code, r²SCAN single point with density of states (6 atoms, 9×9×9 k-mesh, 4,624-point k-mesh for the density of states, spin-polarised): 30 s on 16 vCPUs (AMD EPYC)."]}}